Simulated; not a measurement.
{"formula": "LiY2TaO6", "space_group": "R3", "property": "band gap", "method": {"name": "HSE06, without phonons or spin–orbit coupling, but for the values that name the coupling", "program": "dft"}, "notes": ["HSE06's band edges were sought on its k-mesh, at points where the ground state's bands lie at or near their edges, and where its own levels pointed to a narrower gap. So a place that symmetry doesn't fix is usually taken from those bands, and is only rough.", "The change that spin–orbit coupling makes to the gap is from HSE06 made self-consistent with it.", "Coordinates of k are in the reciprocal axes of the conventional cell."], "structure": {"cell": {"a": 5.524, "c": 14.63}, "sites": [["Li", "3a", 0, 0, 0], ["Y", "3a", 0, 0, 0.2384], ["Y", "3a", 0, 0, 0.7388], ["Ta", "3a", 0, 0, 0.5287], ["O", "9b", 0.0202, 0.7296, 0.622], ["O", "9b", 0.0474, 0.3405, 0.1325]], "relaxed_in": "r²SCAN", "starting_structure": "a calculated one from the Alexandria database"}, "values": {"band_gap_eV": 6.17, "gap_type": "indirect", "valence_top_at": "near k = (0.38, −0.23, 0.85)", "conduction_bottom_at": "Γ", "least_direct_gap_eV": 6.22, "least_direct_gap_at": "near k = (0.42, −0.11, 0.11)", "band_gap_with_spin_orbit_eV": 6.1, "least_direct_gap_with_spin_orbit_eV": 6.13}, "ground_state": {"method": "r²SCAN", "program": "dft", "energy_above_hull_meV_per_atom": 66, "band_gap_eV": 5.03, "band_gap_with_spin_orbit_eV": 4.95, "magnetic_order": "none"}, "notes_on_the_results": {"on_the_method": {"known_error": "In our tests on 35 oxides of early transition metals to which it gave over 4 eV, HSE06's gap was always wider than the measured one, mostly an edge of absorption, by 1.0 eV on average."}}, "run_times": {"this_property": ["HSE06 single point with band energies, 2 runs (10 atoms): 18 s (50 k-points, bands at 5 k-points) and 18 s (3×3×3 k-mesh, bands at 3 k-points) on 16 vCPUs (Intel Xeon).", "HSE06+SOC single point with band energies (10 atoms, 3×3×3 k-mesh, bands at 3 k-points): 90 s on 16 vCPUs (Intel Xeon).", "Together these used 34 vCPU-minutes."]}}